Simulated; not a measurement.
{"material": "amorphous Zn₄₀B₃₇Si₂₃ oxide", "family": "silicate glasses and oxynitrides", "design": {"base": "B", "second": "Si", "second_percent": 23, "third": "Zn", "third_percent": 40, "fourth": null, "fourth_percent": 0, "nitrogen": 0}, "nominal_atomic_percent": {"B": 15.32, "O": 58.59, "Si": 9.52, "Zn": 16.56}, "method": "One cell of this glass, which learned potentials quenched from the melt and DFT then relaxed. One cell's values scatter about the glass's. Springs kept the hot anions from pairing. So fast a quench leaves more disorder than a real glass has, and the composition may really crystallise or unmix. VASP then calculated the cells in r²SCAN+rVV10 at one k-point, without spin. A cell counts as relaxed if no force is over 0.15 eV/Å. A learned potential proposes how the ions follow a strain or a field, and directions in which it slides are pinned. That can leave one cell's modulus a fifth too high. The moduli are Voigt's averages, an upper bound. Neighbours are counted within 1.32 times the cation's usual distance to its three nearest anions, and their means are over the cations. The mean bond length averages each kind of bond's median. The formation energy is from the elements' crystals and molecules, whose runs had their own cutoff and k-meshes, with no correction. The electrons' responses are plain r²SCAN's. The spectrum is of independent electrons on a finer mesh, with the empty bands raised by HSE06's shift. Tauc's line is fitted where α is 30,000 to 200,000 per cm, and no gap is given where it ends well below the cells' lowest transitions. The index is at 633 nm, from ε∞ in a finite field, with that spectrum's dispersion.", "check_against_measurements": {"summary": "Against measurements on dense films and bulk glasses of oxides and oxynitrides, this method's mean error, and its root-mean-square error in a change, were: density 1% low and 5% (45 cases); Young's modulus 18% low and 21% (29 cases); index 1% high and 3% (34 cases); dielectric constant κ 3% low and 37% (76 cases); Tauc gap 13% low and 23% (31 cases, and 1 with no value). Over amorphous materials of all sorts, they were 1% high and 2% for 50 bond lengths, and 1% high and 13% for 53 coordination numbers. No formation energy or thermal conductivity was compared.", "properties": {"density": {"bar": "met", "least_change_taken_as_resolved": "12%"}, "Young's modulus": {"bar": "missed, with an error in a change of 21% (23% among films), against a bar of 11% and 64% for predicting no change", "least_change_taken_as_resolved": "26%"}, "refractive index": {"bar": "missed, with an error in a change of 4.1% among films, against a bar of 3.5% and 19% for predicting no change", "least_change_taken_as_resolved": "7%"}, "dielectric constant κ": {"bar": "missed, with an error in a change of 37% (45% among films), against a bar of 15% and 90% for predicting no change", "least_change_taken_as_resolved": "57%"}, "Tauc gap": {"bar": "missed, with an error in a change of 23%, against a bar of 9% and 39% for predicting no change", "least_change_taken_as_resolved": "26%"}, "mean bond length": {"bar": "missed, with an error in a change of 2.7% among films, against a bar of 2% and 22% for predicting no change", "least_change_taken_as_resolved": "4%"}, "mean coordination number": {"bar": "missed, with an error in a change of 13% (15% among films), against a bar of 10% and 69% for predicting no change", "least_change_taken_as_resolved": "17%"}}}, "atoms_in_the_cell": {"B": 16, "O": 59, "Si": 9, "Zn": 17}, "density_g_per_cm3": 3.346, "youngs_modulus_gpa": 57.583, "mean_coordination": 3.738, "mean_bond_length_angstrom": 1.71, "formation_energy_ev_per_atom": -2.312, "static_dielectric_constant": 7.159, "refractive_index": 1.641, "bulk_modulus_gpa": 49.694, "shear_modulus_gpa": 22.031, "electronic_dielectric_constant": 2.65, "hse06_gap_between_levels_at_gamma_ev": 4.763, "failures": [], "structure_from_the_learned_potential": {"cubic_cell_side_angstrom": 10.762, "positions_angstrom": {"B": [[10.752, 8.396, 6.427], [5.421, 1.297, 6.115], [7.676, 1.385, 5.219], [3.327, 2.994, 1.866], [1.67, 4.113, 3.274], [4.009, 9.381, 0.958], [8.349, 7.39, 10.027], [3.054, 7.288, 4.545], [2.994, 3.024, 7.913], [10.134, 3.819, 6.288], [1.616, 1.225, 6.87], [5.135, 10.638, 9.965], [6.843, 7.9, 4.87], [6.432, 1.917, 9.69], [0.927, 5.581, 10.702], [10.004, 3.969, 3.698]], "O": [[4.437, 0.427, 6.533], [2.8, 9.788, 1.374], [5.926, 2.488, 0.03], [6.142, 0.585, 9.414], [10.278, 3.288, 5.013], [8.382, 3.586, 0.846], [2.123, 0.26, 7.741], [9.745, 0.31, 8.861], [3.137, 4.413, 7.786], [0.966, 6.89, 0.273], [7.042, 7.483, 9.738], [9.752, 9.158, 6.952], [9.779, 2.684, 2.842], [10.086, 2.791, 9.69], [5.002, 10.368, 0.54], [1.016, 8.132, 7.367], [5.731, 8.329, 4.119], [4.596, 5.331, 10.013], [7.556, 2.734, 5.032], [8.989, 4.943, 3.705], [2.113, 3.593, 2.077], [0.912, 0.919, 10.583], [0.897, 0.084, 3.149], [2.482, 4.011, 4.382], [4.44, 8.096, 0.975], [8.842, 0.71, 5.156], [3.559, 2.364, 8.913], [0.62, 0.9, 6.05], [4.131, 10.164, 9.153], [10.554, 4.919, 0.281], [7.297, 1.666, 2.449], [2.823, 8.621, 4.335], [3.012, 6.843, 8.492], [6.563, 0.69, 5.692], [1.951, 4.948, 10.05], [0.084, 4.873, 6.71], [5.224, 2.649, 6.144], [3.523, 8.896, 6.997], [2.715, 6.703, 5.82], [10.597, 7.839, 2.513], [6.823, 8.168, 6.19], [3.587, 6.477, 3.616], [0.454, 4.677, 3.305], [4.488, 0.594, 3.508], [9.237, 3.149, 7.138], [10.616, 9.154, 0.174], [7.26, 2.477, 8.741], [9.245, 1.1, 0.724], [4.51, 3.533, 2.258], [6.088, 5.852, 1.704], [3.352, 1.764, 1.27], [5.945, 4.789, 4.621], [9.182, 7.601, 8.941], [0.043, 7.93, 5.162], [2.144, 2.51, 6.936], [6.989, 4.449, 7.019], [8.503, 4.748, 9.228], [8.931, 7.172, 0.512], [7.779, 7.212, 4.157]], "Si": [[6.43, 3.698, 5.681], [3.599, 10.37, 7.642], [2.553, 7.628, 7.174], [10.148, 1.242, 10.126], [3.245, 5.38, 9.154], [8.019, 3.725, 8.05], [8.607, 2.224, 1.774], [9.379, 4.054, 10.42], [10.438, 7.711, 0.911]], "Zn": [[5.598, 6.9, 10.718], [4.234, 4.645, 3.838], [2.588, 1.638, 10.282], [5.508, 1.33, 1.945], [10.494, 1.353, 4.253], [8.014, 7.907, 7.5], [0.955, 8.956, 3.742], [5.632, 4.237, 0.705], [4.606, 9.777, 4.484], [7.264, 5.507, 3.191], [5.075, 7.291, 2.628], [9.65, 0.394, 6.899], [1.808, 4.712, 6.021], [10.331, 9.176, 8.993], [9.676, 6.776, 3.974], [2.771, 0.478, 2.824], [0.875, 10.352, 1.231]]}}, "structure_relaxed_by_dft": {"cubic_cell_side_angstrom": 10.718, "positions_angstrom": {"B": [[10.672, 8.357, 6.391], [5.308, 1.359, 6.066], [7.573, 1.35, 5.168], [3.28, 2.85, 1.876], [1.704, 3.79, 3.477], [4.01, 9.299, 0.996], [8.382, 7.365, 9.973], [3.085, 7.393, 4.659], [2.846, 3.078, 7.852], [10.065, 3.851, 6.145], [1.49, 1.235, 6.862], [5.178, 10.628, 10.008], [6.836, 7.835, 4.838], [6.458, 1.901, 9.56], [0.942, 5.503, 0.012], [10.014, 3.879, 3.555]], "O": [[4.328, 0.536, 6.572], [2.857, 9.791, 1.461], [5.957, 2.525, 10.625], [6.236, 0.517, 9.433], [10.255, 3.241, 4.912], [8.335, 3.531, 0.796], [2.018, 0.309, 7.774], [9.794, 0.236, 8.798], [2.958, 4.482, 7.739], [0.993, 6.799, 0.386], [7.075, 7.508, 9.638], [9.587, 9.037, 6.825], [9.711, 2.592, 2.77], [10.021, 2.737, 9.578], [5.102, 10.215, 0.596], [0.984, 8.256, 7.388], [5.8, 8.347, 4.017], [4.633, 5.351, 9.841], [7.492, 2.699, 4.954], [9.058, 4.912, 3.534], [2.113, 2.737, 2.625], [0.96, 0.957, 10.572], [0.857, 0.045, 3.16], [2.518, 4.062, 4.535], [4.361, 7.991, 0.932], [8.724, 0.648, 5.123], [3.518, 2.456, 8.804], [0.561, 0.817, 6.003], [4.006, 10.452, 9.28], [10.48, 4.868, 0.219], [7.228, 1.608, 2.372], [2.863, 8.735, 4.495], [2.819, 6.852, 8.61], [6.429, 0.696, 5.644], [2.011, 4.854, 10.16], [10.66, 5.011, 6.486], [5.146, 2.715, 6.045], [3.564, 8.929, 7.251], [2.744, 6.802, 5.936], [10.565, 7.816, 2.554], [6.746, 8.063, 6.167], [3.578, 6.591, 3.705], [0.585, 4.46, 3.165], [4.463, 0.682, 3.548], [9.226, 3.166, 7.035], [10.666, 9.092, 0.181], [7.221, 2.41, 8.525], [9.196, 1.039, 0.656], [4.098, 3.912, 1.993], [6.087, 5.835, 1.62], [3.593, 1.745, 1.141], [5.924, 4.749, 4.43], [9.24, 7.503, 8.895], [0.142, 7.813, 5.171], [1.936, 2.547, 6.941], [6.973, 4.47, 6.876], [8.416, 4.696, 9.141], [8.916, 7.174, 0.526], [7.778, 7.1, 4.173]], "Si": [[6.378, 3.712, 5.554], [3.529, 10.469, 7.717], [2.526, 7.71, 7.296], [10.154, 1.2, 10.054], [3.191, 5.367, 9.154], [7.975, 3.709, 7.914], [8.545, 2.156, 1.695], [9.314, 3.996, 10.314], [10.431, 7.677, 0.954]], "Zn": [[5.632, 6.903, 10.626], [4.159, 4.735, 3.758], [2.705, 1.502, 10.166], [5.483, 1.164, 1.891], [10.381, 1.282, 4.22], [7.947, 7.813, 7.5], [0.989, 8.914, 3.764], [5.485, 4.222, 0.594], [4.678, 9.782, 4.45], [7.32, 5.476, 3.046], [5.08, 7.237, 2.599], [9.535, 0.314, 6.858], [1.758, 4.938, 6.049], [10.393, 9.073, 8.944], [9.679, 6.714, 4.02], [2.702, 0.587, 2.961], [0.926, 10.322, 1.247]]}}, "run_times": ["melt and quench on the learned potential PET-MAD-S 1.6 (with VASP's single points, to correct its pressure), 6 runs (97 to 104 atoms): 1,607 to 5,132 s each on 16 vCPUs (AMD EPYC, Intel Xeon).", "r²SCAN+rVV10 relaxation in VASP, 6 runs (97 to 104 atoms): 497 to 4,247 s each on 16 vCPUs (AMD EPYC, Intel Xeon).", "r²SCAN response to a field in VASP, 4 runs (97 to 104 atoms): 993 to 2,735 s each on 16 vCPUs (AMD EPYC, Intel Xeon).", "r²SCAN+rVV10 force constants in VASP, 4 runs (97 to 104 atoms): 1,010 to 1,714 s each on 16 vCPUs (AMD EPYC, Intel Xeon).", "r²SCAN+rVV10 elastic constants in VASP, 6 runs (97 to 104 atoms): 2,167 to 3,738 s each on 16 vCPUs (AMD EPYC, Intel Xeon).", "HSE06 levels in VASP, 4 runs (97 to 104 atoms): 128 to 202 s each on 16 vCPUs (AMD EPYC, Intel Xeon).", "r²SCAN optical spectrum in VASP, 4 runs (97 to 104 atoms): 934 to 1,706 s each on 16 vCPUs (AMD EPYC).", "r²SCAN response to a field in VASP (again, by damped steps, as the Born charges had missed their sum rule) (104 atoms): 2,306 s on 16 vCPUs (Intel Xeon)."]}